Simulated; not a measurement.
{"formula": "LaPtSb", "space_group": "P6_3/mmc", "property": "electric field gradients and quadrupole couplings", "method": {"name": "r²SCAN+rVV10", "program": "dft", "known_error": "These runs use's own PAW data, which differ from the ground state's."}, "notes": ["The gradients are for atoms at rest. Vzz is the tensor's principal value of largest size. A coupling is the size of eQVzz/h, for the isotope's tabulated quadrupole moment Q (Stone, IAEA, INDC(NDS)-0833, 2021).", "Spin–orbit coupling is left out, which can move the gradients at and beside Pt and Sb. In our tests it moved some heavy elements' by next to nothing, and Bi's in Bi₂Se₃ by over half.", "We haven't compared a gradient at Pt with measurement, so the known error doesn't cover it."], "caution": "Some of these results are doubtful; see the notes after them.", "structure": {"cell": {"a": 4.573, "c": 8.338}, "sites": [["La", "2a", 0, 0, 0], ["Pt", "2c", "1/3", "2/3", 0.25], ["Sb", "2d", "1/3", "2/3", 0.75]], "relaxed_in": "r²SCAN+rVV10", "starting_structure": "a calculated one, made by putting other elements into a structure from the Materials Project or the Crystallography Open Database and relaxing it with the learned potential PET-OMat"}, "values": {"sites": {"La": {"Vzz_1e21_V_per_m2": -0.46, "asymmetry": 0.0, "isotope": "139La", "quadrupole_coupling_size_MHz": 2.28, "highest_NQR_line_MHz": 0.489}, "Pt": {"Vzz_1e21_V_per_m2": 34.6, "asymmetry": 0.0, "Vzz_axis": "along c"}, "Sb": {"Vzz_1e21_V_per_m2": -14.5, "asymmetry": 0.0, "isotope": "121Sb", "quadrupole_coupling_size_MHz": 190, "highest_NQR_line_MHz": 57.1}}}, "ground_state": {"method": "r²SCAN+rVV10", "program": "dft", "energy_above_hull_meV_per_atom": 0, "magnetic_order": "none"}, "notes_on_the_results": {"notes": ["By Löwdin's projections in the DFT code, Pt's d orbitals hold 9.12 electrons, and dxy + dx²−y² − (dxz + dyz)/2 − dz² is −0.12, with z along the axis of Vzz. These counts move charge from anions to cations, so they compare only between sites with like neighbours, and to about 0.03 electron. A positive imbalance makes Vzz more positive, but uneven p orbitals, which aren't counted, often outweigh it.", "The gradient at Pt is what is left of large parts that cancel.", "At La and Sb, a coarser mesh of k-points may change the gradient by up to a quarter, or by 0.04 × 10²¹ V/m² where it is small."]}, "run_times": {"this_property": ["r²SCAN+rVV10 single point with electric field gradients (6 atoms, 3,240 k-points): 45 s on 4 vCPUs (Intel Xeon).", "r²SCAN+rVV10 single point with electric field gradients on a coarser k-mesh as a check (6 atoms, 1,568 k-points): 45 s on 4 vCPUs (Intel Xeon).", "r²SCAN+rVV10 single point (6 atoms, 726 k-points): 20 s on 4 vCPUs (AMD EPYC).", "Together these used 7.3 vCPU-minutes."]}}